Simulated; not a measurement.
{"formula": "La2NiIr4Sb3", "space_group": "P-4m2", "property": "altermagnetism and spin splitting", "method": {"name": "r²SCAN", "program": "dft", "known_error": "Its classing of a given order agreed with a second analysis for all 137 antiferromagnets in our tests, so it is as sure as the calculated order and structure."}, "notes": ["The values leave out spin–orbit coupling.", "The remaining notes are on the crystal's structure and ground state.", "r²SCAN can give a metal moments that are too large, or that the real one lacks, and can choose the wrong order."], "caution": "The crystal's structure or ground state is in some doubt; see the notes after the results.", "structure": {"cell": {"a": 4.376, "c": 10.777}, "sites": [["La", "2g", 0, 0.5, 0.237], ["Ni", "1a", 0, 0, 0], ["Ir", "1c", 0.5, 0.5, 0.5], ["Ir", "1d", 0, 0, 0.5], ["Ir", "2g", 0, 0.5, 0.8755], ["Sb", "1b", 0.5, 0.5, 0], ["Sb", "2g", 0, 0.5, 0.6382]], "relaxed_in": "r²SCAN", "starting_structure": "a calculated one from the Alexandria database"}, "values": {"is_altermagnet": false, "largest_spin_moment_within_a_sphere_μB": 0.71}, "ground_state": {"method": "r²SCAN", "program": "dft", "energy_above_hull_meV_per_atom": 55, "magnetic_order": "antiferromagnetic", "kind_of_order_is_decided_in_this_method": false}, "notes_on_the_results": {"notes": ["In the calculated order, spins are parallel out to 9.79 Å, and opposed in all of the Ni–Ni pairs at 10.78 Å and in all at 11.63 Å. The real crystal's pattern can be another.", "It isn't an altermagnet, since a translation takes one spin's atoms to the other's, which makes the two spins' bands the same at every k-point. None of the orders that were searched is one.", "The remaining notes are on the crystal's structure and ground state.", "The magnetic order is undecided, since the lowest states are too close to rank with confidence."]}}